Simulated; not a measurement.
{"material": "rutile TiO₂ with 1 Al for Ti and 1 interstitial H in 8 formula units, in the lowest arrangement found, as a (110) film at −2% biaxial strain", "wanted": "its permittivity, soft modes and gap, as a capacitor's dielectric", "series": ["rutile TiO₂ with 1 Al for Ti in 8 formula units, made neutral, in the lowest arrangement found, as a (110) film at −2% biaxial strain: what makes it neutral changes", "rutile TiO₂ with 1 Al for Ti and 1 interstitial H in 8 formula units, in the lowest arrangement found, as a (hkl) film at −2% biaxial strain: the film's plane changes", "rutile TiO₂ with 1 Al for Ti and 1 interstitial H in 8 formula units, in the lowest arrangement found, as a (110) film under biaxial strain: the strain changes"], "method": "Plane-wave PAW DFT in VASP 6.6.1 (a patched build, r10), at 0 K and without spin, in a neutral periodic cell, Ti₇AlHO₁₆. It has a cutoff of 600 eV, mostly the GW potentials, a correction for Pulay stress, and 16 k-points, moved a quarter of a step off Γ. The learned potential PET-MAD relaxed all 5 distinct arrangements of the added and missing atoms, and the film keeps the stress-free cell's. It then searched for distortions from 33 shaken starts, and PBEsol relaxed its lowest 2 minima and went on from the lowest. The arrangements had two searches, of which the second and longer favoured symmetric ones, and replaced the first only if PBEsol put it 3 meV per formula unit lower. Each functional relaxed the atoms and the lattice itself, and went on downhill wherever a vibration at Γ was unstable, alone or with a strain, whose stiffness was taken from the learned potential. So only distortions with this cell's period were tried. The film is a bulk cell with no surfaces, which can stretch and shear out of its plane. Its strain is counted from the stress-free cell's lattice in the same functional, with the shear that its dopants' order gives it, and is positive in tension. Force constants are by central differences: along all 72 directions in PBEsol, and along the soft and polar ones (10 in r²SCAN+rVV10 and 15 in the LDA) in the others, with PBEsol's between the rest. Optical permittivities and Born charges are by perturbation theory, which VASP doesn't have for meta-GGAs. So each permittivity that is labelled r²SCAN+rVV10 has that functional's structure and forces, but PBEsol's optical part and Born charges on that structure. For fields of 1 MV/cm, the atoms are relaxed at fixed strain under the field's forces on their zero-field Born charges, with the symmetry that the field leaves. Gaps are on a finer mesh through Γ. A hybrid's is for the r²SCAN+rVV10 structure, as PBEsol's gap there plus the hybrid's change from it on a coarse mesh. The dielectric-dependent hybrid is PBE0 with its share of exact exchange set to 1 over PBEsol's mean optical permittivity there.", "definitions": "Permittivities are relative and at fixed strain, for one domain with classical ions at 0 K, and have no part from moving walls, hopping defects or carriers. a, b and c are the conventional axes of the ideal rutile structure, as this cell deforms them. Where it shears them, values along a, b and c are along the three perpendicular directions that lie nearest to them. A mean is a third of the trace. A numerical range is for every force constant being 0.1 eV/Å² stiffer or softer, and a permittivity is given as over a value where a direction that carries a dipole is too flat to resolve. The permittivity between two fields is the change in electric displacement over the change in field, each applied to the relaxed cell. An axis's soft mode is the lowest transverse vibration that gives at least a tenth of the ions' permittivity along it, or else the one that gives most. Where several give about a tenth, a slight change in the forces can change which that is. Even with no strain, a film's plane can split equal vibrations, and so their share. A negative frequency is an imaginary one. A polar distortion is one that allows a polarisation which the ions on their ideal sites wouldn't, and may be only a dopant's off-centring. Shifts are from the nearest ideal sites, less the anions' mean shift. Their polarisation has no part from the electrons, and includes that of the atoms that move around a dopant or vacancy, which isn't ferroelectricity. Space groups hold within 0.012 Å, and coordinations are Hoppe's effective ones. A cell's framework is the bonds of the cations on Ti's sites, up to 1.3 times each one's mean length. The cell counts as its phase while it keeps most of the ideal framework's bonds, gains few others, and keeps roughly its shape, so it may be tilted, distorted, or rebuilt around a dopant.", "known_errors": ["Against measurements, where the first method is judged by marks that were set beforehand. In these checks alone, a cell with any polar distortion counts as having a 1/ε of 0, since none of the measured crystals is ferroelectric.", "1/ε of rutile, anatase, SnO₂ and GeO₂ at room temperature, in r²SCAN+rVV10, PBEsol and the LDA: 7 values are off by a mean 27%, 31% and 21%, or with signs −23%, −31% and −19% (mark 20%). That misses.", "1/ε of rutile, titanates and BaZrO₃ under 50 K, in r²SCAN+rVV10, PBEsol and the LDA: 6 values are off by a mean 32%, 49% and 31%, or with signs −27%, −49% and −2.7% (mark 20%). That misses.", "1/ε between undoped oxides or their axes, in r²SCAN+rVV10, PBEsol and the LDA: 20 changes are off by 23%, 24% and 26% of their mean size (mark 50%); the sign is right in 20, 20 and 20 of 20 (mark 80%). That passes. Scored again afterwards, with each polar cell's own permittivity: 20 changes are off by 24%, 26% and 26% of their mean size; the sign is right in 20, 19 and 20 of 20.", "1/ε with doping or alloying, in rutile, perovskites and MgO, where Al in rutile has only a sign, in r²SCAN+rVV10, PBEsol and the LDA: 7 changes are off by 132%, 122% and 136% of their mean size (mark 50%); the sign is right in 8, 5 and 7 of 10 (mark 80%). That misses. Scored again afterwards, with each polar cell's own permittivity: 7 changes are off by 62%, 72% and 63% of their mean size; the sign is right in 8, 6 and 7 of 10.", "Anatase's soft mode under strain, with no measurement on strained rutile, in r²SCAN+rVV10, PBEsol and the LDA: 3 changes are off by 113%, 121% and 62% of their mean size (mark 50%); the sign is right in 3, 3 and 3 of 3 (mark 100%). That misses.", "SrTiO₃'s permittivity between ±1 MV/cm at room temperature, from a fit that is probably extrapolated, and which of two directions in rutile a field lowers more, in r²SCAN+rVV10, PBEsol and the LDA: 1 value is off by 39%, 54% and 17%, or with signs 39%, 54% and 17% (mark 30%); the sign is right in 1, 1 and 1 of 1 (mark 100%). That misses.", "Undoped oxides' soft modes at room temperature, in r²SCAN+rVV10, PBEsol and the LDA: 11 values are off by a mean 17%, 27% and 15%, or with signs −14%, −27% and −9% (mark 15%). That misses.", "Lattice constants from rutile to RuO₂, IrO₂ and SnO₂, in r²SCAN+rVV10, PBEsol and the LDA: 6 changes are off by 10%, 17% and 16% of their mean size (mark 20%); the sign is right in 6, 6 and 6 of 6 (mark 100%). That passes.", "Undoped oxides' lattice constants at room temperature, in r²SCAN+rVV10, PBEsol and the LDA: 12 values are off by a mean 0.2%, 0.3% and 1.2%, or with signs −0.2%, −0.3% and −1.2% (mark 0.5%). That passes.", "Undoped oxides' optical permittivity, which for the first method is PBEsol's on its structure, in r²SCAN+rVV10, PBEsol and the LDA: 7 values are off by a mean 15%, 16% and 15%, or with signs 15%, 16% and 15% (mark 10%). That misses.", "Undoped oxides' gaps, mostly optical ones, in HSE06, the dielectric-dependent hybrid, r²SCAN+rVV10, PBEsol and the LDA: 18 values are off by a mean 8%, 6%, 29%, 42% and 40%, or with signs −2.6%, 3.0%, −29%, −42% and −40% (mark 10%); 11 changes are off by 38%, 20%, 38%, 48% and 43% of their mean size (mark 50%); the sign is right in 10, 11, 10, 9 and 10 of 11 (mark 80%). That passes.", "Undoped rutile TiO₂ is much too soft here. Its permittivity in r²SCAN+rVV10 is about 270 along a and 440 along c, against a measured 90 and 167 at room temperature, and 115 and 251 at 4 K (Samara and Peercy). So it probably turns polar too readily with strain or dopants. In PBEsol even the stress-free crystal distorts, by its vibration at (½, ½, ¼), which the real one doesn't.", "A ferroelectric cell's permittivity is that of one frozen domain. So a dopant or strain that makes it more polar can lower it here, and yet raise it at room temperature, by bringing the Curie point nearer. No such permittivity has a check against measurements.", "A finer k-mesh moved a soft mode's force constant by up to 0.1 eV/Å² in rutile, anatase and SrTiO₃, which is about 3% of a permittivity of 100, and 30% of one of 1,000. Equivalent axes can differ by as much. Four cases were repeated whole on finer meshes, which moved their gaps by under 1%.", "In the first 63 repeats in Quantum ESPRESSO, with other potentials, PBEsol's 1/ε differed by a median 3%. Soft crystals differed more: KTaO₃'s permittivity was about 330 here and 2,500 there, and BaO's 109 and 75.", "A doped cell is one arrangement, and not an average over them. So the arrangement, and the cell's shape, can decide the sign of a change, and of a trend with the share.", "The learned potential slightly favours polar forms. Of the first 135 cells that were searched again from another seed, two ended lower, by 1 and 4 meV per formula unit. "], "doubts": ["Some of these results are doubtful; see the notes after them."], "static_permittivity_normal_to_the_film": {"r²SCAN+rVV10": 60.6, "PBEsol": 59.1, "LDA": 69.5}, "static_permittivity_along_a_b_c": {"r²SCAN+rVV10": [55.0, 46.3, 54.0], "PBEsol": [56.4, 47.2, 59.0], "LDA": [63.2, 49.3, 56.3]}, "mean_static_permittivity": {"r²SCAN+rVV10": 51.8, "PBEsol": 54.2, "LDA": 56.3}, "principal_static_permittivities": {"r²SCAN+rVV10": [39.4, 47.4, 68.5], "PBEsol": [42.4, 48.2, 72.0], "LDA": [40.8, 50.6, 77.4]}, "optical_permittivity_along_a_b_c": {"PBEsol on the r²SCAN+rVV10 structure": [6.37, 6.26, 7.29], "PBEsol": [6.31, 6.23, 7.25], "LDA": [6.54, 6.42, 7.39]}, "normal to the film": {"static_permittivity's_numerical_range": {"r²SCAN+rVV10": [58.9, 62.5], "PBEsol": [57.5, 60.9], "LDA": [67.7, 71.5]}, "permittivity_between_fields_of_±1_MV_per_cm": {"r²SCAN+rVV10": 64.1, "PBEsol": 64.1, "LDA": 72.7}, "polarisation_gained_in_each_field_uC_per_cm2": {"r²SCAN+rVV10": [6.5, 4.67], "PBEsol": [6.59, 4.58], "LDA": [7.28, 5.42]}, "energy_stored_in_each_field_J_per_cm3": {"r²SCAN+rVV10": [3.49, 2.24], "PBEsol": [3.61, 2.2], "LDA": [3.88, 2.61]}}, "soft_mode_along_a_b_c_per_cm": {"r²SCAN+rVV10": [86, 163, 178], "PBEsol": [151, 173, 173], "LDA": [135, 151, 290]}, "its_share_of_the_ions'_permittivity": {"r²SCAN+rVV10": [0.1, 0.14, 0.11], "PBEsol": [0.16, 0.13, 0.12], "LDA": [0.11, 0.32, 0.49]}, "the_cell's_lowest_and_highest_optical_vibration_per_cm": {"PBEsol": [85, 3140]}, "gap_eV": {"r²SCAN+rVV10": 2.64, "PBEsol": 2.28, "LDA": 2.29, "HSE06": 3.86, "dielectric-dependent hybrid": 3.67}, "dielectric-dependent_hybrid's_share_of_exact_exchange": 0.151, "space_group": {"r²SCAN+rVV10": "P1, whose arrangement is itself polar", "PBEsol": "P1, whose arrangement is itself polar", "LDA": "P1, whose arrangement is itself polar"}, "a_b_c_A": {"r²SCAN+rVV10": [4.639, 4.486, 2.884], "PBEsol": [4.654, 4.494, 2.876], "LDA": [4.613, 4.425, 2.855]}, "angles_deg": {"r²SCAN+rVV10": [89.8, 90.0, 87.4], "PBEsol": [89.8, 89.9, 87.2], "LDA": [89.8, 89.9, 87.6]}, "volume_per_formula_unit_A3": {"r²SCAN+rVV10": 29.97, "PBEsol": 30.04, "LDA": 29.11}, "mean_polar_shift_of_Ti_along_a_b_c_A": {"r²SCAN+rVV10": [-0.039, -0.051, -0.044], "PBEsol": [-0.045, -0.055, -0.045], "LDA": [-0.029, -0.039, -0.041]}, "polarisation_of_the_ions'_shifts_by_formal_charges_uC_per_cm2": {"r²SCAN+rVV10": 14.1, "PBEsol": 15.5, "LDA": 11.8}, "as_a_film": {"normal_along_a_b_c": [0.69, 0.72, 0.0], "mean_stress_in_the_plane_GPa": {"r²SCAN+rVV10": -11.5, "PBEsol": -10.7, "LDA": -11.7}, "energy_over_the_stress-free_cell_meV_per_formula_unit": {"r²SCAN+rVV10": 42.7, "PBEsol": 39.9, "LDA": 42.2}}, "what_explains_them_in_r²SCAN+rVV10": {"by_element": {"Al": {"mean_bond_A": 1.895, "shortest_bond_A": 1.875, "coordination": 6.0, "largest_shift_A": 0.01, "mean_PBEsol_born_charge_along_a_b_c_e": [3.51, 3.54, 3.82]}, "Ti": {"mean_bond_A": 1.922, "shortest_bond_A": 1.795, "coordination": 5.6, "largest_shift_A": 0.26, "mean_PBEsol_born_charge_along_a_b_c_e": [5.8, 5.57, 6.82]}, "O": {"largest_shift_A": 0.23, "mean_PBEsol_born_charge_along_a_b_c_e": [-2.79, -2.72, -3.25]}, "H": {"mean_bond_A": 0.983, "shortest_bond_A": 0.983, "coordination": 1.0, "largest_shift_A": 0.25, "mean_PBEsol_born_charge_along_a_b_c_e": [0.57, 0.95, 0.41]}}, "framework's_bonds": {"ideal": 48, "lost": 0, "new": 0}, "valence_edge": {"over_the_mean_potential_at_the_oxygen_cores_eV": 122.58, "elements'_shares": {"O": 0.96}}, "conduction_edge": {"over_the_mean_potential_at_the_oxygen_cores_eV": 125.21, "elements'_shares": {"Ti": 0.92, "O": 0.08}}}, "changes": {"from": "rutile TiO₂ with 1 Al for Ti and 1 interstitial H in 8 formula units, in the lowest arrangement found, as a (110) film at 0% biaxial strain", "1000 over the static permittivity normal to the film": {"r²SCAN+rVV10": 5.5, "PBEsol": 6.5, "LDA": 7.9, "methods_agree_on_the_sign": "yes"}, "1000 over the mean static permittivity": {"r²SCAN+rVV10": 9.0, "PBEsol": 10.1, "LDA": 9.4, "methods_agree_on_the_sign": "yes"}, "the permittivity between fields of ±1 MV/cm normal to the film": {"r²SCAN+rVV10": -72.9, "PBEsol": -86.9, "LDA": -44.3, "methods_agree_on_the_sign": "yes"}, "the gap, in eV": {"r²SCAN+rVV10": 0.13, "PBEsol": 0.13, "LDA": 0.14, "HSE06": 0.14, "dielectric-dependent hybrid": 0.18, "methods_agree_on_the_sign": "yes"}}, "a_further_search": "A search three times as long as the first, from another seed, ended no more than 0.5 meV per formula unit lower in PBEsol.", "r²SCAN+rVV10_structure": {"cell_A": [[4.763, 4.568, 0.009], [4.514, -4.399, -0.004], [-4.64, -0.091, -5.77]], "fractional_positions": {"Al": "0.3762 0.8735 0.7469", "Ti": "0.1129 0.6405 0.2686; 0.8762 0.3866 0.7628; 0.2388 0.2516 0.5024; 0.6270 0.1342 0.2663; 0.0398 0.0114 0.9988; 0.7271 0.7502 0.4990; 0.4751 0.4898 0.9927", "O": "0.3935 0.1718 0.7486; 0.3608 0.5748 0.7484; 0.0591 0.7719 0.5078; 0.4471 0.7382 0.5032; 0.1095 0.3236 0.2475; 0.1428 0.9297 0.2445; 0.1953 0.4828 0.9991; 0.8574 0.0749 0.7485; 0.8962 0.6820 0.7509; 0.5541 0.2672 0.4989; 0.9474 0.2359 0.4996; 0.6454 0.4258 0.2471; 0.3127 0.0158 0.9918; 0.6977 0.9604 0.9892; 0.6088 0.8208 0.2464; 0.8011 0.5297 0.0003", "H": "0.7262 0.8071 0.9909"}}, "notes_on_the_results": {"doubts": ["In r²SCAN+rVV10, PBEsol and the LDA the cell is polar, so its permittivity may be a frozen ferroelectric's, and far from that at room temperature."]}, "run_times": ["a search with the learned potential PET-MAD, 3 runs (25 atoms): 85 to 136 s each on 16 vCPUs (AMD EPYC).", "a search with the learned potential PET-MAD (25 atoms): 141 s on 32 vCPUs (AMD EPYC).", "PBEsol relaxation in VASP, 11 runs (25 atoms): 212 to 385 s each on 16 vCPUs (AMD EPYC, Intel Xeon).", "PBEsol forces on displaced atoms in VASP, 24 runs (25 atoms): 584 to 1,268 s each on 16 vCPUs (AMD EPYC, Intel Xeon).", "r²SCAN+rVV10 relaxation in VASP, 2 runs (25 atoms): 856 to 1,135 s each on 16 vCPUs (AMD EPYC).", "PBEsol permittivity and Born charges by perturbation theory in VASP, 3 runs (25 atoms): 951 to 969 s each on 16 vCPUs (AMD EPYC).", "r²SCAN+rVV10 forces on displaced atoms in VASP, 14 runs (25 atoms): 621 to 1,180 s each on 16 vCPUs (AMD EPYC, Intel Xeon).", "r²SCAN+rVV10 relaxation under constant forces in VASP, 2 runs (25 atoms): 1,158 to 1,575 s each on 16 vCPUs (AMD EPYC).", "r²SCAN+rVV10 levels on a fine mesh in VASP (25 atoms): 578 s on 16 vCPUs (AMD EPYC).", "PBEsol relaxation under constant forces in VASP, 2 runs (25 atoms): 205 to 397 s each on 16 vCPUs (AMD EPYC, Intel Xeon).", "PBEsol levels on a fine mesh in VASP, 3 runs (25 atoms): 139 to 246 s each on 16 vCPUs (AMD EPYC, Intel Xeon).", "LDA relaxation in VASP, 2 runs (25 atoms): 435 to 602 s each on 16 vCPUs (AMD EPYC).", "LDA forces on displaced atoms in VASP, 9 runs (25 atoms): 132 to 692 s each on 16 vCPUs (AMD EPYC, Intel Xeon).", "LDA permittivity and Born charges by perturbation theory in VASP (25 atoms): 757 s on 16 vCPUs (AMD EPYC).", "LDA relaxation under constant forces in VASP, 2 runs (25 atoms): 331 to 412 s each on 16 vCPUs (AMD EPYC).", "LDA levels on a fine mesh in VASP (25 atoms): 226 s on 16 vCPUs (AMD EPYC).", "HSE06 single point in VASP, 2 runs (25 atoms): 491 to 665 s each on 32 vCPUs (AMD EPYC, Intel Xeon).", "dielectric-dependent hybrid single point in VASP (25 atoms): 528 s on 32 vCPUs (AMD EPYC)."]}